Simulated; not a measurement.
{"formula": "CuCoHfS4", "space_group": "Imma", "property": "spin–orbit splittings at the band edges", "method": {"name": "r²SCAN with spin–orbit coupling", "program": "dft", "known_error": "In our tests on 11 semiconductors with no atom heavier than tellurium, r²SCAN's split-off energies were typically 5% under the measured ones (in Carrier and Wei, arXiv:cond-mat/0403409), while its gaps are usually too narrow, and its spin splittings have had only one test against measurement (Sakano et al., arXiv:1205.3005)."}, "notes": ["The bands, and so the gap, were made self-consistent with spin–orbit coupling, with no atom moved.", "The crystal has an inversion, which with time reversal keeps every level twofold, so no band's spins are split.", "Coordinates of k are in the reciprocal axes of the conventional cell.", "The remaining notes are on the crystal's structure and ground state.", "r²SCAN puts Cu's and Ag's filled d levels too high, so such a compound's gap is typically 0.6 to 1.1 eV too narrow, and can close."], "values": {"r²SCAN_gap_without_the_coupling_eV": 0.33, "r²SCAN_gap_with_the_coupling_eV": 0.32, "valence_top_at": "Γ", "conduction_bottom_at": "near k = (0.45, 0.55, 0.01)", "valence_spin_splitting_meV": 0, "valence_spin_splitting_coefficient_α_eV_Å": 0, "conduction_spin_splitting_meV": 0, "conduction_spin_splitting_coefficient_α_eV_Å": 0}, "structure": {"cell": {"a": 7.086, "b": 7.061, "c": 9.896}, "sites": [["Cu", "4e", 0, 0.25, 0.619], ["Co", "4a", 0, 0, 0], ["Hf", "4c", 0.25, 0.25, 0.25], ["S", "8h", 0, -0.0011, 0.2362], ["S", "8i", 0.2192, 0.25, 0.9957]], "relaxed_in": "r²SCAN", "starting_structure": "a guess, made by putting other elements into a known structure and scaling its cell"}, "ground_state": {"method": "r²SCAN", "program": "dft", "energy_above_hull_meV_per_atom": 54, "magnetic_order": "none"}, "notes_on_the_results": {"notes": ["Without the coupling, the valence edge at Γ has three levels within 61 meV. With it, the second pair of levels there lies 6.1 meV lower than the first, and the third 78 meV lower. The closest fit to one threefold level has a split-off energy of 29 meV. That doesn't count as a value, since the fit misses one of the levels by 7.9 meV.", "Without the coupling, the conduction edge isn't a threefold level that lies clear of the other bands, so it gets no split-off energy."]}, "run_times": {"this_property": ["r²SCAN+SOC single point with band energies (14 atoms, 4×4×4 k-mesh, with a search for the band edges over many further k-points): 18 s on 16 vCPUs (AMD EPYC)."]}}